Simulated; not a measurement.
{"film": "amorphous In–Ga–Zn oxide (In:Ga:Zn = 3:1:1)", "defect": "one H in an oxygen vacancy", "method": "Plane-wave PAW DFT in VASP 6.6.1, with the potentials In_d, Ga_d_GW, Zn, O and H, at 450 eV, in a periodic amorphous cell of about 72 metal atoms, made self-consistent at the one k-point (¼, ¼, ¼). Each run begins with a rough one in PBEsol, which in a charged cell gives a BRMIX warning, as it starts from neutral atoms. Every run is a single point at a structure that r²SCAN relaxed in our DFT code, in a cell that a learned potential had quenched. A defect's structure is a minimum from a search about one site. It needn't be the lowest there, nor its charge the stable one. The cell has one defect for about 100 O, and a uniform background cancels any charge. Its O are matched to the perfect film's by the least movement, which also names any vacant site, and a distance from the defect is from the nearest of that site and its H. r²SCAN and LAK are meta-GGAs, and HSE06 is a screened hybrid. A quadrupole coupling, as NMR sees it, is C_Q = eQV_zz/h, where V_zz is the largest principal value in size of the electric field gradient at the nucleus, with the atoms at rest and no spin. η is that tensor's asymmetry, from 0 to 1, and near 1 the sign of C_Q means little. Q is 2.85783 for ²H, −25.58 for ¹⁷O, 772 for ¹¹⁵In, 107 for ⁷¹Ga and 122 for ⁶⁷Zn, in mb (Pyykkö, Mol. Phys. 116, 1328, 2018), the last good to 8%. The cores are frozen, so their polarisation is left out. The atoms described are any H, any hydroxyl's O, the nearest metal to any H on metal and, where electrons are trapped, the nearby metal or pair of metals whose spheres gain most s electrons in r²SCAN. Beside an H, those must also match the metals that hold the electrons in our DFT code. If that leaves no O or no metal, the most changed one is added, which is that within 4 Å whose 1s level the defect moves most, up or down. In, Ga and Zn count as bonded to O within 2.65, 2.35 and 2.5 Å, and to H within 2.45, 2.2 and 2.25, and H to O within 1.3.", "film's_making": "The film is modelled by 8 cubic, periodic and stoichiometric cells of 168 atoms, with no surface and no hydrogen of their own. A learned potential cooled each from a melt, at 10 K/ps from 1,900 to 700 K, at no pressure. r²SCAN relaxed the cells to zero pressure, though a cube keeps a shear stress of about 1 GPa, and aged them: it put a vacancy (neutral, and +2) or a proton at each O, or a hydride beside each metal atom, relaxed, undid that and relaxed again, and kept any form that was over 0.04 eV lower with no O–O or metal–metal bond. A wider search can still find lower ones. A sputtered or ALD film isn't made so, and its structure may differ.", "known_errors": "Against PySCF's r²SCAN with all electrons in 11 small molecules, the gradients at In, Ga and Zn were on average 10 to 12% too small with the usual potentials, and 2 to 4% with semicore ones, which free the next s and p shells. With either they were about 4% too small at O, and 3% too large at H. In four cells of amorphous InGaZnO₄, semicore potentials raised In's by 10%, Ga's by 9% and Zn's by 4%. No value here is corrected for that. In five defects' cells with the usual potentials, a cutoff of 600 eV or four k-points moved an element's in r²SCAN by under 1% on average. No larger cell was tried, and no second code has repeated a film.", "lab_check": "Against seven measured couplings of Zn, Ga and O in crystalline oxides and hydroxides, r²SCAN's median miss was 20%, which misses our bar of 15%, LAK's 20% and HSE06's 18%. r²SCAN's were 20 to 26% too small at three Ga, 43% at the one Zn, and up to 17% too large at three O. With semicore potentials, which we tried afterwards, its median miss was 18%. We found none at In or H, or in a film.", "series": "Quadrupole couplings: single H atoms in oxygen vacancies in amorphous In–Ga–Zn oxide (In:Ga:Zn = 3:1:1)", "cell": {"name": "cell 3, site 136, from a later search", "atoms_with_no_defect": "In42 Ga14 Zn14 O98", "side_Å": 13.0, "film's_density_g/cm³": 6.27}, "charge": "−1", "hydrogen_is": "H on metal", "metals_about_the_vacant_site_in_the_perfect_film": "In3Ga", "atoms_within_4_Å_of_the_defect_or_described_below,_by_their_numbers_in_this_cell,_xyz_in_Å": "the vacant site: 1.14 -1.04 -0.88; H 167: 0.00 0.00 0.00; Ga 50: 1.69 -1.56 0.55; In 39: 0.53 1.55 -0.51; In 10: 2.70 -0.79 -1.79; In 37: 0.57 -2.93 -2.11; O 74: 0.06 -1.72 1.60; O 86: -2.46 0.04 -0.23; In 21: -1.83 -1.70 0.66; O 145: -0.46 1.46 2.33; O 78: 2.33 -0.06 1.54; Zn 56: 0.58 -0.05 2.73; O 73: -0.26 -1.26 -3.29; O 148: -0.38 1.52 -2.38; O 129: 2.56 1.47 -1.01; O 140: 2.69 -2.78 -2.68; In 12: -1.78 0.03 -2.48; O 135: -1.32 -2.93 -0.97; In 6: -2.47 1.19 1.59; O 159: 2.46 0.30 -3.51; O 124: 4.39 -0.66 -0.62; O 127: 2.33 -3.09 1.46; O 77: 0.07 3.38 0.35; O 90: 0.82 -4.58 -0.88; Zn 61: 3.90 1.08 0.39; O 103: -2.66 -0.71 2.56; In 25: 0.81 -0.05 -4.67", "about_this_form": ["A wider search in r²SCAN has since found a lower form at this site and charge.", "Its H is bonded as at charge +1, and metals nearby trap the two further electrons. Except in Ga-rich films with no In, such forms nearly always lie over their site's form at +1 in HSE06, even with the Fermi level at the conduction edge."], "nuclei": [{"nucleus": "²H of atom 167", "is": "an H on metal", "neighbours_(and_how_many_O_each_metal_has)": "In at 1.71 Å (3 O); nearest O at 2.35 and 2.47 Å", "C_Q_MHz": {"r²SCAN": 0.068, "LAK": 0.07, "HSE06": 0.068}, "η": {"r²SCAN": 0.09, "LAK": 0.09, "HSE06": 0.09}}, {"nucleus": "¹⁷O of atom 124", "is": "the most changed O within 4 Å", "neighbours_(and_how_many_O_each_metal_has)": "Ga at 1.79 Å (4 O), In at 2.06 Å (4 O), Zn at 2.08 Å (5 O)", "from_the_defect_Å": 3.28, "in_the_perfect_film": "Ga at 1.83 Å (4 O), Ga at 2.06 Å (5 O), In at 2.07 Å (5 O)", "moved_from_there_Å": 0.95, "in_the_perfect_film_in_r²SCAN": {"C_Q_MHz": 4.72, "η": 0.33}, "C_Q_MHz": {"r²SCAN": 5.01, "LAK": 4.67, "HSE06": 5.22}, "η": {"r²SCAN": 0.66, "LAK": 0.66, "HSE06": 0.68}}, {"nucleus": "¹¹⁵In of atom 39", "is": "the nearest metal to an H on metal", "neighbours": "O at 2.07, 2.08 and 2.09 Å; H at 1.71 Å; nearest metal Zn at 3.05 Å", "from_the_defect_Å": 1.71, "in_the_perfect_film": "O at 2.09, 2.15, 2.17, 2.20 and 2.30 Å; nearest metal In at 3.20 Å", "moved_from_there_Å": 0.41, "in_the_perfect_film_in_r²SCAN": {"C_Q_MHz": 128, "η": 0.45}, "C_Q_MHz": {"r²SCAN": -282, "LAK": -277, "HSE06": -291}, "η": {"r²SCAN": 0.19, "LAK": 0.19, "HSE06": 0.19}}, {"nucleus": "⁷¹Ga of atom 50", "is": "a metal with a share of the trapped electrons", "neighbours": "O at 1.89, 1.91 and 1.95 Å; nearest metal In at 2.66 Å", "from_the_defect_Å": 1.62, "in_the_perfect_film": "O at 1.85, 1.87, 1.89, 2.05 and 2.06 Å; nearest metal Zn at 2.90 Å", "moved_from_there_Å": 0.36, "s_electrons_gained_in_r²SCAN": 0.13, "in_the_perfect_film_in_r²SCAN": {"C_Q_MHz": 16.3, "η": 0.86}, "C_Q_MHz": {"r²SCAN": -19.8, "LAK": -21.6, "HSE06": -20.2}, "η": {"r²SCAN": 0.87, "LAK": 0.8, "HSE06": 0.89}}, {"nucleus": "¹¹⁵In of atom 10", "is": "a metal with a share of the trapped electrons", "neighbours": "O at 2.05, 2.06, 2.18 and 2.39 Å; nearest metal Ga at 2.66 Å", "from_the_defect_Å": 1.82, "in_the_perfect_film": "O at 2.02, 2.07, 2.14, 2.18 and 2.30 Å; nearest metal Ga at 3.02 Å", "moved_from_there_Å": 0.38, "s_electrons_gained_in_r²SCAN": 0.06, "in_the_perfect_film_in_r²SCAN": {"C_Q_MHz": -348, "η": 0.97}, "C_Q_MHz": {"r²SCAN": -232, "LAK": -233, "HSE06": -240}, "η": {"r²SCAN": 0.79, "LAK": 0.8, "HSE06": 0.82}}], "other_atoms_within_4_Å": {"columns": "the atom (and its neighbours), its distance from the defect in Å, C_Q in MHz in the perfect film in r²SCAN, the same here in r²SCAN, LAK and HSE06, and η here in r²SCAN", "rows": ["In 37 (5 O, was 6 O) 2.33 -85 -130 -128 -137 0.54", "O 74 (In2GaZn) 2.35 1.90 1.63 1.48 1.80 0.55", "O 86 (In4) 2.47 2.89 2.81 2.57 3.01 0.34", "In 21 (5 O) 2.58 185 -109 -107 -115 0.08", "O 145 (In2Zn) 2.79 5.25 5.72 5.37 5.90 0.23", "O 78 (InGaZn2) 2.79 -1.95 -2.47 -2.34 -2.58 0.16", "Zn 56 (4 O) 2.79 -31.1 -29.7 -30.0 -31.2 0.38", "O 73 (In3Zn) 2.80 2.18 2.27 2.15 2.43 0.77", "O 148 (In2Zn, was In3Zn) 2.85 2.75 4.13 3.72 4.40 0.07", "O 129 (In3Zn) 2.88 2.48 2.76 2.58 2.93 0.77", "O 140 (In2Ga) 2.94 5.96 5.63 5.17 5.88 0.76", "In 12 (6 O) 3.05 -211 -345 -344 -365 0.18", "O 135 (In4) 3.10 1.91 2.05 1.88 2.18 0.09", "In 6 (5 O) 3.17 -198 203 202 212 0.77", "O 159 (In4) 3.23 3.82 3.69 3.37 3.92 0.44", "O 127 (InGa2) 3.33 4.92 5.46 5.08 5.67 0.38", "O 77 (In3Zn) 3.40 -3.02 -3.25 -3.06 -3.46 0.84", "O 90 (In3) 3.56 5.03 4.75 4.32 5.02 0.30", "Zn 61 (5 O, was 4 O) 3.70 35.4 31.4 32.1 31.6 0.56", "O 103 (In4) 3.77 5.68 5.30 4.86 5.63 0.28", "In 25 (5 O, was 6 O) 3.93 224 216 214 225 0.48"]}, "run_times": ["r²SCAN ground state, with core levels and field gradients, in VASP, 2 runs (168 atoms): 472 to 531 s each on 16 vCPUs (Intel Xeon).", "LAK ground state, with core levels and field gradients, in VASP (168 atoms): 1,027 s on 16 vCPUs (AMD EPYC).", "HSE06 ground state, with core levels and field gradients, in VASP (168 atoms): 3,760 s on 16 vCPUs (AMD EPYC)."]}